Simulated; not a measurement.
{"formula": "Ge", "space_group": "Fd-3m", "property": "lattice thermal conductivity", "of": {"temperature_K": 600}, "method": {"name": "the phonons' Boltzmann equation with three-phonon, four-phonon and isotope scattering, and wave-like tunnelling between branches, on forces from r²SCAN", "program": "The DFT code, phono3py 4.13 and FourPhonon 1.3, with our own scripts for the force constants", "known_error": "In our test of r²SCAN near 300 K on 44 crystals that are bonded in three dimensions, it lay typically 13% above single crystals' measured values and 50% above polycrystals', and one in ten was off by a factor of 2."}, "notes": ["The conductivity is a mean over directions, for the perfect lattice as it is at 0 K, whether or not that survives to this temperature.", "The force constants were fitted to the forces in 72 randomly displaced supercells.", "The strongest bonds set the cubic forces' share, which says little of a loosely held atom.", "The carriers' medians are weighted by the heat that each mode carries, and that of the free path needn't be the product of the other two. These medians follow whichever modes still carry the heat, so more scattering can raise them.", "Branches are counted from the lowest at each wavevector.", "The phonons' mesh has 9,261 wavevectors, and a listed mode's share of the heat is that of all its equivalent wavevectors together. The modes nearest Γ also stand for the longer waves that the mesh misses, so their shares, and those of the lowest frequencies, depend on the mesh. The four-phonon rates are sampled at random, so the lifetime and share of a mode that is scattered mostly that way can be far off.", "Tunnelling between branches is in the conductivity, and is left out of the shares of the heat and of the medians. Tunnelling isn't calculated again for any figure in grains, with one isotope or without four-phonon scattering.", "The grains' walls are taken to scatter every phonon.", "Wavevectors q are in the reciprocal axes of the conventional cell."], "caution": "The crystal's structure or ground state is in some doubt; see the notes after the results.", "structure": {"origin_choice": 2, "cell": {"a": 5.673}, "sites": [["Ge", "8a", 0.125, 0.125, 0.125]], "relaxed_in": "r²SCAN", "starting_structure": "a measured one from the Crystallography Open Database"}, "values": {"conductivity_W_per_m_K": 29, "isotopically_pure_conductivity_W_per_m_K": 30, "conductivity_in_100_nm_grains_W_per_m_K": 13, "lattice_thermal_diffusivity_mm2_per_s": 16, "isochoric_heat_capacity_MJ_per_m3_K": 1.78, "heat_carriers": {"median_free_path_nm": 120, "median_speed_km_per_s": 2.8, "median_lifetime_ps": 41, "percent_of_heat_capacity_that_carries_half_the_heat": 1.5}, "frequency_below_which_heat_is_carried_cm-1": {"50%": 59, "90%": 145}, "percent_of_heat_by_frequency_cm-1": {"0 to 25": 15, "25 to 50": 29, "50 to 75": 19, "75 to 100": 15, "100 to 125": 9, "125 to 150": 4, "150 to 175": 2, "175 to 200": 1, "200 to 225": 1, "over 225": 4}, "percent_of_heat_by_branch": {"1": 32, "2": 31, "3": 33, "4": 4, "5": 0, "6": 0}, "modes_that_carry_the_most_heat": [{"branch": 3, "at": "q = (2/21, 0, 0)", "equivalent_wavevectors": 6, "frequency_cm-1": 27, "speed_km_per_s": 4.9, "lifetime_ps": 640, "percent_of_heat": 5.4}, {"branch": 2, "at": "q = (1/21, 1/21, 1/21)", "equivalent_wavevectors": 8, "frequency_cm-1": 14, "speed_km_per_s": 2.8, "lifetime_ps": 1100, "percent_of_heat": 4.3}, {"branch": 1, "at": "q = (1/21, 1/21, 1/21)", "equivalent_wavevectors": 8, "frequency_cm-1": 14, "speed_km_per_s": 2.8, "lifetime_ps": 1100, "percent_of_heat": 4.3}, {"branch": 3, "at": "q = (1/21, 1/21, 1/21)", "equivalent_wavevectors": 8, "frequency_cm-1": 26, "speed_km_per_s": 5.4, "lifetime_ps": 280, "percent_of_heat": 4.1}, {"branch": 1, "at": "q = (2/21, 2/21, 0)", "equivalent_wavevectors": 12, "frequency_cm-1": 21, "speed_km_per_s": 2.6, "lifetime_ps": 1000, "percent_of_heat": 4.0}, {"branch": 1, "at": "q = (1/7, 1/21, 1/21)", "equivalent_wavevectors": 24, "frequency_cm-1": 28, "speed_km_per_s": 3.1, "lifetime_ps": 200, "percent_of_heat": 2.1}, {"branch": 3, "at": "q = (1/7, 1/21, 1/21)", "equivalent_wavevectors": 24, "frequency_cm-1": 48, "speed_km_per_s": 5.1, "lifetime_ps": 70, "percent_of_heat": 1.9}, {"branch": 1, "at": "q = (1/7, 1/7, 1/21)", "equivalent_wavevectors": 24, "frequency_cm-1": 32, "speed_km_per_s": 2.4, "lifetime_ps": 320, "percent_of_heat": 1.8}], "heat_capacity_weighted_anharmonic_linewidth_percent_of_frequency": 0.99, "cubic_forces_at_classical_thermal_displacements_percent_of_harmonic": 21, "four_phonon_percent_of_heat_carrying_phonons_scattering": 17, "tunnelling_percent_of_conductivity": 1}, "measured": ["The measured thermal conductivity of the lattice is 59.8 W/(m K), at 300 K (quoted by Gibin et al., Physics of the Solid State, 2023).", "Defects scatter too, so a real sample's value tends to lie below a perfect crystal's."], "ground_state": {"method": "r²SCAN", "program": "dft", "energy_above_hull_meV_per_atom": 0, "magnetic_order": "none"}, "notes_on_the_results": {"notes": ["The conductivity would be 24% higher without four-phonon scattering, and 4% lower in the relaxation-time approximation.", "Our own correction for the longest sound waves, which phono3py's mesh samples poorly, gives 10% of the conductivity.", "A separate calculation of its harmonic spectrum, by frozen waves, found no imaginary mode at its own wavevectors.", "The remaining notes are on the crystal's structure and ground state.", "In r²SCAN, a gap as narrow as this crystal's is often half the real one, or less."]}, "run_times": {"this_property": ["Drawing of randomly displaced supercells: 1 s on 4 vCPUs (AMD EPYC).", "r²SCAN single point, 64 runs: from 8 s (16 atoms, 12 k-points) to 77 s (26 atoms, 18 k-points) on 4 vCPUs (AMD EPYC), summing to 31 min.", "r²SCAN single point, 12 runs: from 9 s (32 atoms, 12 k-points) to 36 s (30 atoms, 32 k-points) on 16 vCPUs, summing to 3.3 min.", "phono3py and FourPhonon, phonon Boltzmann transport with three-phonon scattering and randomly sampled four-phonon processes, after a fit of force constants to given forces (2 atoms, 9,261 three-phonon q-points): 83 s on 16 vCPUs (AMD EPYC).", "Together these used 3.3 vCPU-hours."]}}